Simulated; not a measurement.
{"formula": "YBiV2O8", "space_group": "I-4m2", "property": "piezoelectric response", "method": {"name": "r²SCAN, from the Berry phases and stresses of strained cells, the Born charges and the vibrations at Γ, at 0 K", "program": "dft", "known_error": "In our tests of r²SCAN on three crystals like wurtzite, d₃₃ was 2 to 20% from the measured one, and a soft crystal's coefficients, or those whose electrons' and atoms' parts largely cancel, can be much further off."}, "notes": ["The coefficients are the independent ones of one domain, in Voigt's notation, with x along a and y in the plane of a and b. e is for a held strain, and d for a free crystal. Both change sign in the inverted crystal.", "The values leave out spin–orbit coupling."], "structure": {"cell": {"a": 7.219, "c": 6.362}, "sites": [["Y", "2a", 0, 0, 0], ["Bi", "2c", 0, 0.5, 0.25], ["V", "2b", 0, 0, 0.5], ["V", "2d", 0, 0.5, 0.75], ["O", "8i", 0.1795, 0, 0.6749], ["O", "8i", 0.3148, 0, 0.0816]], "relaxed_in": "r²SCAN", "starting_structure": "a calculated one from the Materials Project"}, "values": {"largest_longitudinal_e_C_per_m2": 0.09, "largest_longitudinal_d_pC_per_N": 0.2, "largest_shear_d_pC_per_N": 5.6, "size_of_hydrostatic_d_pC_per_N": 0.0, "largest_longitudinal_g_mV_m_per_N": 1.0, "largest_thickness_coupling_k2_percent": 0.0, "largest_shear_thickness_coupling_k2_percent": 0.3, "largest_clamped_film_e31f_C_per_m2": 0.52, "largest_harvesting_figure_GPa": 1.0, "e_C_per_m2": {"e15": -0.14, "e31": 0.52}, "d_pC_per_N": {"d15": -3.3, "d31": 2.8}, "elastic_constants_GPa": {"C11": 230, "C12": 45.2, "C13": 90.0, "C33": 305, "C44": 42.4, "C66": 13.1}}, "ground_state": {"method": "r²SCAN", "program": "dft", "energy_above_hull_meV_per_atom": 5, "magnetic_order": "none"}, "notes_on_the_results": {"notes": ["The longitudinal e is largest in size along (x, y, z) = (0.82, 0.00, 0.58), at +0.09 C/m². Of that, +0.01 comes from the electrons with the atoms held, and +0.08 from the atoms' shifts, to which the vibration at 192 cm⁻¹ (42% O, 40% Y and 16% V, by kinetic energy) gives +0.29.", "A plate's most nearly longitudinal thickness vibration has a coupling k² of under 0.1%, however the plate is cut. A shear thickness vibration's k² is up to 0.3%, with the normal along a. Its motion is along (x, y, z) = (0.00, 0.00, 1.00), with an e of 0.14 C/m² in size and a stiffness at zero field of 42.4 GPa. The static permittivity along that normal is 18.9.", "In a film that its substrate holds in the plane, the transverse coefficient e₃₁,f, which is the charge on its faces for a stretch in the plane, is up to 0.52 C/m² in size, with the film's normal along c. With that normal, e₃₁,f is −0.52 C/m² for a stretch along (x, y, z) = (0.00, 1.00, 0.00), against +0.52 for one across that. Of the −0.52, −0.19 comes from the electrons with the atoms held, and −0.33 from the atoms' shifts, to which the vibration at 192 cm⁻¹ (42% O, 40% Y and 16% V, by kinetic energy) gives −0.77. The harvesting figure e₃₁,f²/ε is up to 1.0 GPa, with the normal along c, where the film's relative permittivity is 29.4.", "In size, the largest longitudinal d is 0.2 pC/N, along (x, y, z) = (0.82, 0.00, 0.58). The largest voltage coefficient g of a plate with electrodes on its faces, which is d over the free crystal's permittivity, both along its normal, is 1.0 mV m/N, along (x, y, z) = (0.85, 0.00, 0.52). The largest shear coefficient of any cut is 5.6 pC/N in size, with the field along c, and the shear in the plane normal to the field. The crystal isn't polar, so an equal pressure on all sides gives no polarisation.", "The remaining notes are on the crystal's structure and ground state.", "Without spin–orbit coupling, a wide gap in r²SCAN of an oxide of Bi is typically within about 10% of the measured edge of absorption."]}, "run_times": {"this_property": ["r²SCAN DFPT Γ-point phonons, permittivity and Born charges with their ground state (12 atoms, 4×4×4 k-mesh, further k-points of its own for the field's response): 25 s on 16 vCPUs (AMD EPYC).", "r²SCAN single point with Berry-phase polarisation, 5 runs (12 atoms, 4×4×4 k-mesh): 10 to 17 s each on 4 vCPUs (AMD EPYC), summing to 64 s.", "Together these used 11 vCPU-minutes."]}}